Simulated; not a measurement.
{"subject": "Diffusion of one Pb adatom on Rh(100)", "series": ["Adatoms on Rh(100), in which the adatom changes", "Pb adatoms on metals' fcc (100) faces, in which the substrate's metal changes"], "substrate": "The cell has Rh₈₀ and one adatom, in 10.71 × 10.71 Å at 90°, and is 23.1 Å high. It was cut from the fcc crystal (a = 3.788 Å in r²SCAN+rVV10), with close-packed rows along x, and its lowest 32 atoms are held. The clean slab was relaxed in each semilocal method, also from one random shake, which found nothing lower by over 0.02 eV. No other reconstruction was tried, whatever the real face does.", "method": {"r²SCAN+rVV10": "Plane-wave PAW in the DFT code, with a cutoff of 450 eV (the middle of a smooth one), 3 × 3 k-points centred on Γ, Gaussian smearing of 0.15 eV extrapolated to zero, and a dipole correction. Sites and saddles were run without spin, unless a test of each found a lower magnetic state. Each site and saddle is converged to 0.03 eV/Å on DFT's own forces, and each saddle's DFT curvature along its path is negative or nearly zero, unless a doubt says otherwise. Forces had an SCF tolerance of 1e-6 eV an atom, which is looser than the default. Each energy had the default, and the program's search for lower electronic states.", "PBEsol": "Converged in the same way at its own lattice constant (-0.2%), with a cutoff of 420 eV. Its points began at r²SCAN+rVV10's, and it had no search of its own for other sites or paths.", "RPBE": "Converged in the same way at its own lattice constant (+1.7%), with a cutoff of 420 eV. Its points began at r²SCAN+rVV10's, and it had no search of its own for other sites or paths.", "search": "The learned potential PET-MAD-S v1.6.0, corrected to this case's 7 r²SCAN+rVV10 points, proposed the structures. From 5 unlike places it found 1 site and traced 1 path between sites, and 2 exchanges with one surface atom, of which DFT followed the lowest if it came within about 0.6 eV of the hops. Every energy here is DFT's, but which sites a saddle joins, and the stability of each point in other directions, rest on that corrected potential. An exchange that DFT didn't follow can still end far below the adatom's lowest site.", "left_out": "The energies have no zero-point or thermal part, and no spin–orbit coupling. The cell is neutral, and the surface has no defects but those named."}, "known_errors": ["Against 87 measured barriers on flat faces, mostly of metals, r²SCAN+rVV10's median error is 26% (0.08 eV), more often too high than too low, which misses our mark of 20%. Between cases that share an adatom or a substrate and differ by over 0.1 eV, it has the right order in 169 of 186 pairs, with a mean error of 47% of the mean difference. The measurements have errors too, and those of different laboratories sometimes differ severalfold. On the 67 that all three have, the median errors are 25% in r²SCAN+rVV10, 26% in PBEsol and 19% in RPBE.", "Against 26 measured adsorption energies of metal atoms, nearly all on metals, r²SCAN+rVV10's median error is 26% (0.53 eV; always guessing the measured median gives 15%), and it binds too strongly in 21. That misses our mark of 10%.", "A harder search from other starts, begun on another potential, was made for 24 random cases of this sort. It changed none of 31 barriers by over 0.03 eV, and 2 more had a value in only one of the searches. Rearranged structures are only met by chance, and it met one over 0.1 eV below the usual search's lowest in 1 of those cases. In one its lowest site was 1.6 eV (20%) higher.", "In 15 random cases on flat metals, two more layers with a finer k-mesh and more vacuum changed barriers by a mean of 0.01 eV (2% of their mean size) and at most 0.03 eV, and adsorption energies by a mean of 0.04 eV (1% or less of their mean size) and at most 0.14 eV. In 1 case the larger cell gave no barrier. In one more the two cells' lowest sites were unlike structures, 2.8 eV apart.", "In 11 random cases on flat metals, a wider cell changed barriers by a mean of 0.01 eV (3% of their mean size) and at most 0.07 eV, and adsorption energies by a mean of 0.04 eV (1% of their mean size) and at most 0.11 eV. In one more the two cells' lowest sites were unlike structures, 1.1 eV apart."], "meanings": "An adsorption energy is from the clean slab and the free atom, and is negative where the atom binds. A barrier for hopping is the highest saddle on the lowest route that was found from the adatom's lowest site to a copy of it, less that site's energy. A structure counts as rearranged, and not as a site, if an atom of the slab has left its place, or if the adatom lies over 2 Å below where it would touch the slab from above (by covalent radii).", "doubts": ["Some of these results are doubtful; see the notes after them."], "energies_eV": {"barrier for hopping, in the easiest direction": {"r²SCAN+rVV10": 0.55, "PBEsol": 0.556, "RPBE": 0.449}, "adsorption energy": {"r²SCAN+rVV10": -5.085, "PBEsol": -5.169, "RPBE": -4.162}}, "agreement_between_methods": ["The barrier for hopping spans 0.107 eV among these 3 methods, or 21% of their mean size.", "The adsorption energy spans 1.007 eV among these 3 methods, or 21% of their mean size.", "They agree on the sign of each energy that more than one of them gives."], "rates_per_second": {"about": "At 25, 100, 250 and 400 °C, for crossing one copy of that saddle from the site that its barrier counts from, by transition-state theory with no tunnelling or recrossing. Every method takes r²SCAN+rVV10's prefactors, which treat the adatom alone, on a held slab, as a quantum harmonic oscillator. The prefactors haven't been checked against measurements, and an error of 0.1 eV in a barrier changes a rate 49-fold at 25 °C and 5.6-fold at 400 °C.", "hopping, in the easiest direction": {"prefactor": "1.6e12, 1.6e12, 1.6e12, 1.6e12 (from vibrations of 1.8, 1.8 and 3.1 THz at the site, and 1.7 and 3.6 THz across the saddle)", "r²SCAN+rVV10": "8.0e2, 5.9e4, 8.0e6, 1.2e8", "PBEsol": "6.3e2, 4.9e4, 7.0e6, 1.1e8", "RPBE": "4.1e4, 1.4e6, 7.5e7, 6.9e8", "fastest_over_slowest": "64, 28, 11, 6.3"}}, "routes_in_r²SCAN+rVV10": {"barrier for hopping, in the easiest direction": "Routes of this height span the whole plane. On the corrected potential one of them has 1 move, of 2.7 Å, and advances by (0.0, 2.7) Å."}, "sites_and_saddles_in_r²SCAN+rVV10": {"lowest site": {"place": "a fourfold hollow", "nearest_neighbours_A": "4 Rh at 2.78", "height_over_the_clean_slab's_outermost_atom_A": 2.03, "most_displaced_atom_of_the_slab": "Rh, by 0.03 Å", "adatom's_Bader_charge_e": 0.47, "adatom's_Hirshfeld_moment_muB": 0.0, "change_in_the_work_function_eV": -0.29, "atoms_around_the_adatom_A": "Pb 0.00 0.00 0.00; Rh -1.35 -1.35 -2.01; Rh 1.36 -1.35 -2.01; Rh -1.35 1.36 -2.01; Rh 1.36 1.36 -2.01; Rh 0.00 0.00 -3.84"}, "saddle of the hop": {"energy_over_the_lowest_site_eV": 0.55, "place": "a bridge", "nearest_neighbours_A": "2 Rh at 2.65", "height_over_the_clean_slab's_outermost_atom_A": 2.26, "most_displaced_atom_of_the_slab": "Rh, by 0.02 Å", "adatom's_Bader_charge_e": 0.53, "adatom's_Hirshfeld_moment_muB": 0.0, "change_in_the_work_function_eV": -0.42, "adatom's_rough_share_of_the_motion_along_the_path": 0.98, "atoms_around_the_adatom_A": "Pb 0.00 0.00 0.00; Rh -1.36 0.00 -2.27; Rh 1.36 0.00 -2.27; Rh -1.34 -2.67 -2.25; Rh 1.34 -2.67 -2.25; Rh -1.34 2.67 -2.25; Rh 1.34 2.67 -2.25"}}, "clean_surface": {"work_function_eV": {"r²SCAN+rVV10": 5.21, "PBEsol": 5.24, "RPBE": 4.9}, "top_layer's_d_band_centre_from_the_Fermi_level_eV": {"r²SCAN+rVV10": {"Rh": -1.83}}}, "free_atom": {"moment_muB": {"r²SCAN+rVV10": 2.0, "PBEsol": 2.0, "RPBE": 2.0}, "has_fractional_occupations_in": ["PBEsol"]}, "notes_on_the_results": {"doubts": ["For the lowest site, saddle of the hop and clean slab, the program warned in r²SCAN+rVV10 that it couldn't rule out a lower magnetic state."]}, "run_times": ["r²SCAN+rVV10 relaxation of a bulk metal in the DFT code (1 atoms): 9 s on 8 vCPUs (AMD EPYC).", "r²SCAN+rVV10 relaxation of a clean slab (80 atoms): 1,579 s on 16 vCPUs (AMD EPYC).", "search for sites and paths on the learned potential PET-MAD-S v1.6.0 (81 atoms): 130 s on 8 vCPUs (AMD EPYC).", "r²SCAN+rVV10 single points that steer the search in the DFT code (81 atoms): 16 s on one H100.", "search for sites and paths on the learned potential PET-MAD-S v1.6.0, corrected to the DFT points so far, 2 runs (81 atoms): 239 to 248 s each on 8 vCPUs (AMD EPYC, Intel Xeon).", "r²SCAN+rVV10 points that settle a minimum, and its search for lower states, in the DFT code (81 atoms): 140 s on one H100.", "r²SCAN+rVV10 points that settle a saddle, and its search for lower states, in the DFT code (81 atoms): 127 s on one H100.", "r²SCAN+rVV10 single point of a clean slab, with the search for lower states, in the DFT code (80 atoms): 1,683 s on 16 vCPUs (AMD EPYC).", "r²SCAN+rVV10 states of a free atom in the DFT code (1 atoms): 122 s on 8 vCPUs (AMD EPYC).", "r²SCAN+rVV10 single points for the adatom's vibrations in the DFT code, 2 runs (81 atoms): 20 to 22 s each on one H100.", "PBEsol relaxation of a bulk metal in the DFT code (1 atoms): 8 s on 8 vCPUs (AMD EPYC).", "PBEsol relaxation of a clean slab, 2 runs (80 atoms): 23 to 301 s each on 16 vCPUs (AMD EPYC).", "PBEsol single point of a clean slab, with the search for lower states, in the DFT code (80 atoms): 259 s on 16 vCPUs (AMD EPYC).", "PBEsol states of a free atom in the DFT code (1 atoms): 67 s on 8 vCPUs (AMD EPYC).", "PBEsol points that settle a minimum, and its search for lower states, in the DFT code (81 atoms): 31 s on one H100.", "PBEsol points that settle a saddle, and its search for lower states, in the DFT code (81 atoms): 31 s on one H100.", "RPBE relaxation of a bulk metal in the DFT code (1 atoms): 8 s on 8 vCPUs (AMD EPYC).", "RPBE relaxation of a clean slab, 2 runs (80 atoms): 21 to 274 s each on 16 vCPUs (AMD EPYC).", "RPBE single point of a clean slab, with the search for lower states, in the DFT code (80 atoms): 300 s on 16 vCPUs (AMD EPYC).", "RPBE states of a free atom in the DFT code (1 atoms): 34 s on 8 vCPUs (AMD EPYC).", "RPBE points that settle a minimum, and its search for lower states, in the DFT code (81 atoms): 31 s on one H100.", "RPBE points that settle a saddle, and its search for lower states, in the DFT code (81 atoms): 32 s on one H100."]}